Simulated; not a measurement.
{"series": "RuO(OH)* → RuO* + OH*, on the clean faces of conductors", "what_changes": "the face", "about": "These values are gathered from the members' own records, and the series may have further members that aren't given here. A pair of members is compared in the methods that have both. The methods disagree on it if two put it in opposite orders, each by more than any stated margin, and it's otherwise too close to tell if one is within that margin. Signs are counted likewise. A percentage is null where the mean size is within the margin. Agreement between methods doesn't show that they're right.", "quantities": [{"quantity": "the reaction's energy, in eV", "methods_and_checks": ["Plane-wave PAW DFT. rev-vdW-DF2 made the structures and vibrations, from starts that learned potentials proposed, and r²SCAN+rVV10, optB88-vdW and RPBE are single points on those structures. optB88-vdW is close kin to rev-vdW-DF2, so their agreement shows little, and RPBE has no dispersion, so it binds large fragments too weakly. A star marks what is adsorbed. Each fragment is alone in its cell on a clean face, where a film that grows is crowded and rough. Energies are electronic, with no zero-point energy unless they say so. Against 9 binding energies of H, O and small molecules on Ru, Rh and Ir, derived from measurements, the mean absolute error was 0.33 eV (29% of the mean size) in rev-vdW-DF2, 0.49 (43%) in r²SCAN+rVV10, 0.33 (29%) in optB88-vdW and 0.29 (25%) in RPBE. In rev-vdW-DF2, all of them were too strong. RPBE's error is mostly that of NH₃ and two alkanes, which it binds too weakly or not at all. In rev-vdW-DF2, 7 differences between them of over 0.2 eV (0.61 on average) were 25% off, and 100% had the right sign. So rev-vdW-DF2 missed our pass mark (0.2 eV and 25%, with differences under 50% off and 85% right in sign). Trends between faces are barely tested. No measured case had a halogen, a precursor or a large ligand, or was on Mo or a compound. In all 26 whole reactions that were checked against tabulated enthalpies (of metal halides, carbonyls and RuO₄), all four methods put the way from the gaseous precursor to the film too far uphill, by a mean 1.6 to 1.9 eV a molecule (47% to 57% of the mean size). Their spread doesn't show this error, and how it's shared among the steps is unknown."], "members": [{"member": "CsCl-type RuSi(110)", "rev-vdW-DF2": 0.31, "r²SCAN+rVV10": 0.51, "optB88-vdW": 0.17, "RPBE": -0.04}, {"member": "Ru(0001)", "rev-vdW-DF2": 0.28, "r²SCAN+rVV10": 0.33, "optB88-vdW": 0.3, "RPBE": 0.14}, {"member": "Ru(10-11)", "rev-vdW-DF2": 0.13, "r²SCAN+rVV10": 0.07, "optB88-vdW": 0.18, "RPBE": 0.21}, {"member": "Ru(10-15)", "rev-vdW-DF2": -0.46, "r²SCAN+rVV10": -0.47, "optB88-vdW": -0.46, "RPBE": -0.54}, {"member": "RuAl(100)", "rev-vdW-DF2": 0.05, "r²SCAN+rVV10": 0.35, "optB88-vdW": 0.01, "RPBE": 0.11}, {"member": "RuAl(110)", "rev-vdW-DF2": 0.26, "r²SCAN+rVV10": 0.33, "optB88-vdW": 0.34, "RPBE": 0.03}], "agreement": {"margin": 0.05, "all methods but RPBE": {"on_each_member's_sign": {"agree": 5, "disagree": 0, "too_close_to_tell": 1}, "on_each_pair's_order": {"agree": 8, "disagree": 3, "too_close_to_tell": 4}}, "all methods": {"on_each_member's_sign": {"agree": 3, "disagree": 0, "too_close_to_tell": 3}, "on_each_pair's_order": {"agree": 5, "disagree": 8, "too_close_to_tell": 2}}, "r²SCAN+rVV10 against rev-vdW-DF2": {"on_each_member's_sign": {"agree": 5, "disagree": 0, "too_close_to_tell": 1}, "on_each_pair's_order": {"agree": 9, "disagree": 1, "too_close_to_tell": 5}, "mean_difference": 0.0917, "mean_absolute_difference_as_percent_of_the_mean_size": 46.3, "mean_absolute_difference_in_changes_between_members_as_percent_of_their_mean_size": 52.5}, "optB88-vdW against rev-vdW-DF2": {"on_each_member's_sign": {"agree": 5, "disagree": 0, "too_close_to_tell": 1}, "on_each_pair's_order": {"agree": 11, "disagree": 0, "too_close_to_tell": 4}, "mean_difference": -0.005, "mean_absolute_difference_as_percent_of_the_mean_size": 22.1, "mean_absolute_difference_in_changes_between_members_as_percent_of_their_mean_size": 29.8}, "RPBE against rev-vdW-DF2": {"on_each_member's_sign": {"agree": 3, "disagree": 0, "too_close_to_tell": 3}, "on_each_pair's_order": {"agree": 6, "disagree": 5, "too_close_to_tell": 4}, "mean_difference": -0.11, "mean_absolute_difference_as_percent_of_the_mean_size": 63.1, "mean_absolute_difference_in_changes_between_members_as_percent_of_their_mean_size": 66.0}}}, {"quantity": "the barrier, as the rise from the reactants to the highest of them, the top and the products, in eV", "methods_and_checks": ["Plane-wave PAW DFT. rev-vdW-DF2 made the structures and vibrations, from starts that learned potentials proposed, and r²SCAN+rVV10, optB88-vdW and RPBE are single points on those structures. optB88-vdW is close kin to rev-vdW-DF2, so their agreement shows little, and RPBE has no dispersion, so it binds large fragments too weakly. A star marks what is adsorbed. Each fragment is alone in its cell on a clean face, where a film that grows is crowded and rough. Energies are electronic, with no zero-point energy unless they say so. Against 15 barriers of small molecules on Ru, Rh, Ir and NiAl, derived from measurements (three are those of functionals that match molecular beams, one of them RPBE), the mean absolute error was 0.41 eV (46% of the mean size) in rev-vdW-DF2, 0.50 (55%) in r²SCAN+rVV10, 0.35 (39%) in optB88-vdW and 0.16 (18%) in RPBE. On average rev-vdW-DF2 put the 7 from the gas 0.56 eV (77%) too low, the 5 splittings on the surface 0.29 eV (31%) too low and the 3 recombinations 0.28 eV (22%) too high. In rev-vdW-DF2, 29 differences between them of over 0.2 eV (0.87 on average) were 58% off, and 86% had the right sign. So rev-vdW-DF2 missed our pass mark (0.2 eV and 25%, with differences under 50% off and 85% right in sign). RPBE met it. Trends between faces are barely tested. No measured case had a halogen, a precursor or a large ligand, or was on Mo or a silicide. In all 26 whole reactions that were checked against tabulated enthalpies (of metal halides, carbonyls and RuO₄), all four methods put the way from the gaseous precursor to the film too far uphill, by a mean 1.6 to 1.9 eV a molecule (47% to 57% of the mean size). Their spread doesn't show this error, and how it's shared among the steps is unknown."], "members": [{"member": "CsCl-type RuSi(110)", "rev-vdW-DF2": 0.85, "r²SCAN+rVV10": 0.93, "optB88-vdW": 0.66, "RPBE": 0.77}, {"member": "Ru(0001)", "rev-vdW-DF2": 0.72, "r²SCAN+rVV10": 0.72, "optB88-vdW": 0.72, "RPBE": 0.74}, {"member": "Ru(10-11)", "rev-vdW-DF2": 0.67, "r²SCAN+rVV10": 0.67, "optB88-vdW": 0.66, "RPBE": 0.66}, {"member": "Ru(10-15)", "rev-vdW-DF2": 0.29, "r²SCAN+rVV10": 0.3, "optB88-vdW": 0.28, "RPBE": 0.28}, {"member": "RuAl(100)", "rev-vdW-DF2": 0.55, "r²SCAN+rVV10": 0.84, "optB88-vdW": 0.52, "RPBE": 0.66}, {"member": "RuAl(110)", "rev-vdW-DF2": 0.6, "r²SCAN+rVV10": 0.55, "optB88-vdW": 0.63, "RPBE": 0.61}], "agreement": {"margin": 0.05, "all methods but RPBE": {"on_each_member's_sign": {"agree": 6, "disagree": 0}, "on_each_pair's_order": {"agree": 7, "disagree": 4, "too_close_to_tell": 4}}, "all methods": {"on_each_member's_sign": {"agree": 6, "disagree": 0}, "on_each_pair's_order": {"agree": 7, "disagree": 4, "too_close_to_tell": 4}}, "r²SCAN+rVV10 against rev-vdW-DF2": {"on_each_member's_sign": {"agree": 6, "disagree": 0}, "on_each_pair's_order": {"agree": 11, "disagree": 2, "too_close_to_tell": 2}, "mean_difference": 0.055, "mean_absolute_difference_as_percent_of_the_mean_size": 11.7, "mean_absolute_difference_in_changes_between_members_as_percent_of_their_mean_size": 57.7}, "optB88-vdW against rev-vdW-DF2": {"on_each_member's_sign": {"agree": 6, "disagree": 0}, "on_each_pair's_order": {"agree": 9, "disagree": 1, "too_close_to_tell": 5}, "mean_difference": -0.035, "mean_absolute_difference_as_percent_of_the_mean_size": 7.3, "mean_absolute_difference_in_changes_between_members_as_percent_of_their_mean_size": 35.2}, "RPBE against rev-vdW-DF2": {"on_each_member's_sign": {"agree": 6, "disagree": 0}, "on_each_pair's_order": {"agree": 10, "disagree": 0, "too_close_to_tell": 5}, "mean_difference": 0.00667, "mean_absolute_difference_as_percent_of_the_mean_size": 6.5, "mean_absolute_difference_in_changes_between_members_as_percent_of_their_mean_size": 31.4}}}]}